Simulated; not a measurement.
{"formula": "LiP5", "space_group": "Pna2_1", "property": "Bader charges", "method": {"name": "r²SCAN, with Bader's analysis of the density", "program": "our DFT code", "known_error": "In our tests on over 100 crystals, our DFT code's and VASP's mean charges of an element differed by 0.01 e in the median, and by about 0.3 e at most, in perchlorates, where our DFT code's match a calculation with all the electrons."}, "notes": ["Sites are numbered by element in the order of the structure's list, and are given only where an element's atoms differ by 0.05 e or more.", "A Bader charge is not an oxidation state: in a salt it's usually smaller, and in an alloy it also counts how the atoms share the space.", "Our own script averages the atoms' charges, and gives any maximum of the density on a bond between two like atoms of a non-metal or metalloid to those atoms.", "The remaining notes are on the crystal's structure and ground state.", "The gap in r²SCAN is typically 20 to 30% too narrow, by our tests."], "values": {"mean_charges_e": {"Li": 0.89, "P": -0.18}, "charges_of_unlike_sites_e": {"P1": -0.08, "P2": -0.08, "P3": -0.48, "P4": -0.09, "P5": -0.16}, "mean_basin_volumes_Å3": {"Li": 4.1, "P": 22.3}}, "structure": {"cell": {"a": 10.52, "b": 6.689, "c": 6.588}, "sites": [["Li", "4a", 0.0781, 0.0373, 0], ["P", "4a", 0.0854, 0.5836, 0.3738], ["P", "4a", 0.0927, 0.5953, 0.858], ["P", "4a", 0.1304, 0.1105, 0.6306], ["P", "4a", 0.1915, 0.4459, 0.1154], ["P", "4a", 0.1919, 0.4214, 0.6154]], "relaxed_in": "r²SCAN", "starting_structure": "a measured one from the Crystallography Open Database"}, "ground_state": {"method": "r²SCAN", "program": "our DFT code", "energy_above_hull_meV_per_atom": 13, "magnetic_order": "none"}, "run_times": {"this_property": ["Our DFT code, r²SCAN single point with Bader charges (24 atoms, 90 k-points): 11 s on 16 vCPUs (AMD EPYC)."]}}